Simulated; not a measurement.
{"formula": "Hf3Co2In3", "space_group": "P-62m", "property": "magnetic moments under pressure", "method": {"name": "r²SCAN, from cells of slightly less and more volume with the shape and atoms relaxed, at 0 K", "program": "dft", "known_error": "In our tests of r²SCAN on three strongly magnetic metals, the net moment's fall with pressure was within 12% of the measured one in two of them, but three times too small in YFe₂, and in 29 crystals whose d ln m/d ln V was 1 or more, another meta-GGA found no magnetic order in half, and typically differed by a factor of two in the rest."}, "notes": ["The values leave out spin–orbit coupling.", "The remaining notes are on the crystal's structure and ground state.", "r²SCAN puts the magnetic metals Cr, Fe and Co too low in energy beside many of their compounds, so one that has been made can seem unstable, most of all where that element is among its competing phases.", "r²SCAN can give a metal moments that are too large, or that the real one lacks, and can choose the wrong order."], "values": {"log_moment_slope_with_log_volume": 2.01, "hydrostatic_bulk_modulus_GPa": 122}, "structure": {"cell": {"a": 7.269, "c": 3.244}, "sites": [["Hf", "3f", 0.4238, 0, 0], ["Co", "2d", "1/3", "2/3", 0.5], ["In", "3g", 0.765, 0, 0.5]], "relaxed_in": "r²SCAN", "starting_structure": "a calculated one from the Alexandria database"}, "ground_state": {"method": "r²SCAN", "program": "dft", "energy_above_hull_meV_per_atom": 10, "magnetic_order": "antiferromagnetic"}, "notes_on_the_results": {"notes": ["With 2% less and more volume (steps of 0.02 in ln V), and the shape and atoms relaxed, in the same magnetic order, the pressure changes by +2.55 and −2.34 GPa, which is a bulk modulus of 122 GPa. Each 1% of volume changes a by 0.32% and c by 0.37%.", "The integral of the spin density's size, which is 0.41 μB per atom, changes by −4.08% when squeezed and by +3.98% when stretched, so d ln m/d ln V is 2.01."]}, "run_times": {"this_property": ["r²SCAN relaxation in a fixed cell, 5 runs (8 atoms, 735 k-points, spin-polarised): from 18 s (1 step) to 34 s (3 steps) on 16 vCPUs (AMD EPYC), summing to 2.2 min."]}}